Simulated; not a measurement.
{"formula": "Sr2Ta2O7", "space_group": "C2/m", "property": "electronic permittivity and Born charges", "method": {"name": "HSE06 perturbation theory, with the ions held, on the structure from r²SCAN", "program": "dft", "known_error": "In our tests of HSE06 on 19 crystals without moments, the electronic permittivity was typically 2% from the measured one, and at worst 35% too low."}, "notes": ["The indices and the reflectance, at normal incidence, hold well below the gap and above the vibrations, and the polarisability is by Clausius and Mossotti's relation. A single permittivity is a mean over directions, and the single index and the reflectance follow from the mean electronic permittivity. The principal indices are listed lowest first, and the birefringence is their spread.", "Tensors have x along a and y in the plane of a and b, and a Born tensor is that of the atom at its site's listed position, with a row for each direction of the field. An element's sites are numbered in the structure's order.", "The structure's stability wasn't tested in HSE06.", "The values leave out spin–orbit coupling.", "The remaining notes are on the crystal's structure and ground state.", "In a wide-gap oxide of Ti, V, Nb, Ta, Mo or W, the gap in r²SCAN is typically 0 to 15% below the measured edge of absorption, by our tests."], "caution": "The crystal's structure or ground state is in some doubt; see the notes after the results.", "structure": {"cell": {"a": 6.824, "b": 10.348, "c": 5.676, "beta": 101.97}, "sites": [["Sr", "4g", 0, 0.3138, 0], ["Ta", "4i", 0.2509, 0, 0.3928], ["O", "2c", 0, 0, 0.5], ["O", "4i", 0.4347, 0, 0.6979], ["O", "8j", 0.2231, 0.1491, 0.213]], "relaxed_in": "r²SCAN", "starting_structure": "a calculated one from the Alexandria database"}, "values": {"electronic_permittivity": 2.96, "refractive_index": 1.72, "principal_refractive_indices": [1.697, 1.703, 1.765], "birefringence": 0.068, "reflectance_below_the_gap": 0.07, "electronic_polarisability_Å3_per_formula_unit": 18.5, "electronic_permittivity_tensor": [[3.11, 0, -0.04], [0, 2.9, 0], [-0.04, 0, 2.89]], "born_charges_e": [{"site": "Sr", "mean": 2.6, "tensor": [[2.36, 0, -0.05], [0, 2.76, 0], [-0.17, 0, 2.69]]}, {"site": "Ta", "mean": 4.75, "tensor": [[6.11, 0, -0.27], [0, 4.03, 0], [-0.09, 0, 4.12]]}, {"site": "O1", "mean": -2.52, "tensor": [[-5.56, 0, 1.49], [0, -0.74, 0], [1.43, 0, -1.27]]}, {"site": "O2", "mean": -2.13, "tensor": [[-2.58, 0, -0.73], [0, -1.11, 0], [-0.59, 0, -2.69]]}, {"site": "O3", "mean": -1.98, "tensor": [[-1.55, 0.09, 0.16], [0.11, -2.66, 1.25], [0.07, 1.31, -1.74]]}]}, "ground_state": {"method": "r²SCAN", "program": "dft", "energy_above_hull_meV_per_atom": 109, "magnetic_order": "none"}, "notes_on_the_results": {"notes": ["The remaining notes are on the crystal's structure and ground state.", "The crystal lies 109 meV per atom above another structure of this formula, one from the Materials Project in space group Cmc2_1."]}, "run_times": {"this_property": ["HSE06 single point (11 atoms, 18 k-points): 10 s on 16 vCPUs (AMD EPYC).", "HSE06 DFPT permittivity and Born charges with their ground state (11 atoms, 18 k-points, further k-points of its own for the field's response): 45 s on 16 vCPUs (AMD EPYC).", "Together these used 15 vCPU-minutes."]}}